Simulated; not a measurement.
{"property": "capture of carriers at a defect's level", "host": "4H-SiC", "formula": "SiC", "space_group": "P6_3mc", "defect": "Mg on a site of Si next to Si on a site of C", "symbol": "Mg_Si–Si_C", "level": "(+1/0)", "lies_on": "the quasi-cubic site of C and the quasi-cubic site of Si", "method": "Every value is calculated by DFT, and not measured, in our plane-wave PAW DFT code. Each is under its method's name: the screened hybrid HSE06; DD-r²SCAN, which is r²SCAN with a share of 1/ε∞ = 0.151 of unscreened exact exchange; the middle-range hybrid HISS; or plain r²SCAN, whose gap is too narrow. The cell has 160 sites, on r²SCAN's lattice, with a shifted 2×2×2 k-mesh and smooth cutoffs centred on 390 eV (HSE06, DD-r²SCAN, HISS and r²SCAN). Each charge's start came from a search of many sites, shapes and spins in r²SCAN and HSE06, on an earlier build. HSE06 relaxed those starts. To find two states that a downhill path joins, one charge's structure is then given the other charge and relaxed. Each method relaxed both states at those spins, and followed each along the line through the minima, with closed shells kept unpolarised. Lower electronic states were searched for at both minima's structures, and not at the other points. The points take a looser SCF tolerance than the default, which moved a test's energy by under 0.2 meV. Where the carrier leaves its orbital on the defect, the difference of the two curves is extended as a straight line. Levels have Kumagai and Oba's correction (Phys. Rev. B 89, 195205), and count from that method's own band edges. The ions beyond the cell are added, as a second vibration that a point charge displaces, to the relaxation energies, Huang–Rhys factors, light, barriers and cross-sections. Cross-sections follow Alkauskas, Yan and Van de Walle (Phys. Rev. B 90, 075202), on each method's anharmonic curves. All take HSE06's electron–phonon coupling with the bands within 26 meV of the edge, uncorrected for the cell's charge, and a point charge's Sommerfeld factor at HSE06's harmonic mean mass. That analysis is by our own code. There is no spin–orbit coupling, dispersion term, vibrational entropy or narrowing of the gap by vibrations.", "lab_check": {"result": "This kind missed most of the marks that were set before it was compared with measurements. Only its levels passed. The figures are HSE06's, mostly for Si, Ge and GaN, and no gate oxide or silicon nitride was checked.", "levels": "Passed in HSE06 and DD-r²SCAN, and missed in the other two. 55 of 57 were found, and missed by 0.13 eV on average (10% of the gap), and by up to 0.67. DD-r²SCAN's missed by 0.13, HISS's by 0.18 and r²SCAN's by 0.28. Differences within a host missed by 0.14 eV, which is 90% of their mean size, though those over 0.2 eV had the right sign in 93% of pairs. The only three in oxides (Ga₂O₃ and ZnO) were all about 0.4 eV too shallow (34 to 71% of their depth). HSE06's gaps of GaN and AlN are 8% too narrow, and the other hybrids' 5 to 16% too wide. Oxides' gaps may be further off.", "relaxation_energies": "Missed. 20 were too large by 0.17 eV on average (53% of the measured mean), as an offset and not a factor, and the other hybrids' were larger still. In GaN about 0.07 eV of that comes from how the measured ones are defined. Changes within a host were good to 28%, and those over 0.1 eV had the right sign in 96% of pairs. Ten phonon energies were 37% too low, largely as they leave out the ions beyond the cell.", "light": "Missed. All 16 energies were too low, by 0.45 eV on average (17%; DD-r²SCAN's missed by 12% and HISS's by 11%) and by up to 1.3 in ZnO, though changes over 0.2 eV within a host all had the right sign. Ten widths in GaN were within 11% on average, but their order was unreliable.", "cross_sections": "Missed badly. 30 of 44 got a value. The 16 that release under three times their relaxation energy were off by a median factor of 10, and by up to 10⁵. The other 14 were off by a median factor of about 6,000, and by up to 10¹⁰ or more, nearly all too low, as were all 7 at attractive centres.", "barriers": "Missed. The cross-sections' own had a value for only 11, which missed by 0.02 eV on average, or as much as their size. Of the 16 classical barriers on the curves, 8 were under 0.1 eV, and the rest were 0.12 to 2.3 eV. So a high barrier or a small cross-section here doesn't show that the real capture is slow."}, "known_error": "A random sample, of 69 levels of 25 defects, was repeated in HSE06 in a cell about twice as large, at one k-point. In gaps over 2 eV the levels moved by 0.3% of the gap on average, the relaxation energies by 1.5% of their mean and the barriers by 5% of theirs. In narrower gaps those were 1.3%, 7% and 27%, the last mostly in a few cases. Cross-sections typically moved under twofold, but at worst by over 10⁵ (in Ge). By the later, fuller set of those repeats, about one in nine distances between the minima, and one in seven Huang–Rhys factors, moved by 10% or more. Searching 26 crossings in all coordinates changed their barriers by about 20% of their mean, and lowered 5 by over 0.1 eV. In a small cell, VASP's HSE06 repeated 172 sums of the two relaxation energies to 0.3% of their mean in the wider gaps, and to 0.5% in the narrower. In one more it ended in another electronic state, and was 55% higher. A barrier that rests on an extended curve is rough. Searching 61 defects again, with three times the random moves, found a lower state at 7 of their 183 stable charges (4%).", "definitions": "Q is the mass-weighted distance along the straight line from the higher charge's minimum (x = 0) to the lower's (x = 1). A charge's relaxation energy is its energy at the other's structure above its own minimum. Its phonon energy is from the cell's curvature along Q about that minimum, and its Huang–Rhys factor counts the phonons in its relaxation. A barrier on the curves is the least classical energy at which the two states meet, with the carrier at its band's edge. Tunnelling or a crossing off the line can make a real activation energy far lower, and a repulsive centre's field adds to it. Marcus's is (released − λ)²/4λ, for the mean relaxation energy λ, where the two are within twofold. A capture is inverted if it releases more than the final charge's relaxation energy. Light's energies are vertical ones, between the level and that band's edge. They're given where they lie in the gap and both charges keep the carrier on the defect, and don't show that it glows. A width is at half height, for a Gaussian. It takes one vibration along the line for all those in the cell, and so is narrower than they would give wherever soft and stiff ones both take part. A cross-section is for direct capture by many phonons alone, into one final structure, and is the coefficient over √(3kT/m), with the density-of-states mass. It leaves out capture through excited or hydrogen-like states, other vibrations, Auger capture and light, so a real one can be far larger. The carrier is taken to be in its band, though many oxides trap holes by themselves. A host's atom between the sites, with an empty site beside it, has sometimes just swung aside by about 1 Å, with its bonds whole. A small v is a vacancy.", "notes_with_values_in_HSE06_unless_they_name_another_method": ["Some of these results are doubtful; see the notes after them."], "band_gap_eV": {"HSE06": 3.14, "DD-r²SCAN": 3.5, "HISS": 3.68, "r²SCAN": 2.61}, "level_above_valence_band_eV": {"HSE06": 0.46, "DD-r²SCAN": 0.59, "HISS": 0.62, "r²SCAN": 0.22}, "distance_between_the_minima_u½Å": {"HSE06": 2.82, "DD-r²SCAN": 0.83, "HISS": 3.24, "r²SCAN": 0.7}, "longest_move_of_an_atom_Å": {"HSE06": 0.38, "DD-r²SCAN": 0.11, "HISS": 0.46, "r²SCAN": 0.09}, "part_of_each_relaxation_energy_from_ions_beyond_the_cell_eV": 0.09, "states": [{"charge": 1, "net_spin_μB": 1, "structure_in_HSE06": "One Mg lies 0.96 Å from a 4-fold site of Si, with 4 C at 1.98 to 2.15 Å and 4 Si at 2.36 to 2.53 Å. One Si lies 0.59 Å from a 4-fold site of C, with 3 Si at 2.21 to 2.45 Å, 1 Mg at 2.36 Å and 1 C at 2.38 Å. Those two atoms are 2.36 Å apart.", "relaxation_energy_eV": {"HSE06": 0.26, "DD-r²SCAN": 0.23, "HISS": 0.31, "r²SCAN": 0.18}, "phonon_energy_meV": {"HSE06": 18, "DD-r²SCAN": 42, "HISS": 25, "r²SCAN": 41}, "Huang_Rhys_factor": {"HSE06": 10.0, "DD-r²SCAN": 4.1, "HISS": 9.6, "r²SCAN": 3.0}}, {"charge": 0, "net_spin_μB": 0, "structure_in_HSE06": "One Mg lies 0.82 Å from a 4-fold site of Si, with 4 C at 2.01 to 2.25 Å and 4 Si at 2.45 to 2.54 Å. One Si lies on a 4-fold site of C, with 3 Si at 2.20 Å and 1 Mg at 2.45 Å. Those two atoms are 2.45 Å apart.", "relaxation_energy_eV": {"HSE06": 0.51, "DD-r²SCAN": 0.25, "HISS": 0.64, "r²SCAN": 0.21}, "phonon_energy_meV": {"HSE06": 27, "DD-r²SCAN": 44, "HISS": 29, "r²SCAN": 46}, "Huang_Rhys_factor": {"HSE06": 16.0, "DD-r²SCAN": 4.4, "HISS": 20.0, "r²SCAN": 3.4}}], "electron_capture": {"reaction": "Mg_Si–Si_C(+1) + e⁻ → Mg_Si–Si_C(0)", "centre": "attractive", "energy_released_eV": {"HSE06": 2.68, "DD-r²SCAN": 2.92, "HISS": 3.06, "r²SCAN": 2.39}, "barrier_on_the_curves_eV": {"HSE06": "over 2.5", "DD-r²SCAN": "over 2.5", "HISS": "over 2.5", "r²SCAN": "over 2.5"}, "Marcus's_barrier_eV": {"HSE06": "over 2.5", "DD-r²SCAN": "over 2.5", "r²SCAN": "over 2.5"}, "emitted_light_eV": {"HSE06": 2.17, "DD-r²SCAN": 2.67, "HISS": 2.42, "r²SCAN": 2.17}, "its_width_at_0_K_eV": {"HSE06": 0.32, "DD-r²SCAN": 0.32, "HISS": 0.33, "r²SCAN": 0.31}, "absorbed_light_that_frees_the_carrier_eV": {"HSE06": 2.94, "DD-r²SCAN": 3.15, "HISS": 3.37, "r²SCAN": 2.57}, "doubts_on_the_cross_section": "In HSE06 the capture releases over three times its relaxation energy, where one vibration gives far too little, and other routes usually take over. An attractive centre often captures much faster through its hydrogen-like states.", "direct_multiphonon_cross_section_at_300_K_cm²": {"HSE06": "under 1e-24", "HISS": "under 1e-24"}, "in_HSE06": {"coupling_eV_per_u½Å": 0.013, "coupling_taken_at": "Mg_Si–Si_C(0)", "Sommerfeld_factor_at_300_K": 9.5}}, "hole_capture": {"reaction": "Mg_Si–Si_C(0) + h⁺ → Mg_Si–Si_C(+1)", "centre": "neutral", "energy_released_eV": {"HSE06": 0.46, "DD-r²SCAN": 0.59, "HISS": 0.62, "r²SCAN": 0.22}, "barrier_rests_on_an_extended_curve_in": "HSE06, HISS and r²SCAN", "barrier_on_the_curves_eV": {"HSE06": 0.08, "r²SCAN": 0.0}, "Marcus's_barrier_eV": {"HSE06": 0.0, "DD-r²SCAN": 0.13, "r²SCAN": 0.0}, "emitted_light_eV": {"HSE06": 0.2, "DD-r²SCAN": 0.36, "HISS": 0.31}, "absorbed_light_that_frees_the_carrier_eV": {"HSE06": 0.97, "DD-r²SCAN": 0.83, "HISS": 1.26, "r²SCAN": 0.43}, "doubts_on_the_cross_section": "With the coupling at Mg_Si–Si_C(0) instead, HSE06 gives 6.2e-17 cm².", "direct_multiphonon_cross_section_at_300_K_cm²": {"HSE06": 2.6e-14, "HISS": 9e-15}, "its_range_among_the_hybrids_in_decades": 0.5, "in_HSE06": {"coupling_eV_per_u½Å": 0.048, "coupling_taken_at": "Mg_Si–Si_C(+1)", "Sommerfeld_factor_at_300_K": 1.0, "coefficient_at_300_K_cm³_per_s": 2.4e-07, "cross_section_cm²": {"150 K": 3.2e-14, "450 K": 2.3e-14}, "its_activation_energy_near_300_K_eV": -0.01}}, "agreement_between_methods": {"the_level_lies": {"in the gap's lower half": "HSE06, DD-r²SCAN, HISS and r²SCAN"}, "the_lower_barrier_on_the_curves_is": {"the hole's": "HSE06, DD-r²SCAN, HISS and r²SCAN"}, "the_electron's_capture_is": {"inverted": "HSE06, DD-r²SCAN, HISS and r²SCAN"}, "the_hole's_capture_is": {"inverted": "HSE06, DD-r²SCAN, HISS and r²SCAN"}, "range_of_λ_among_the_hybrids_as_percent_of_its_mean": 64}, "atoms_in_HSE06": {"orbital_that_takes_the_carrier": "By Löwdin's projections at x = 0.5 and one k-point, which can make like atoms differ, it has 18% on C2 (mostly p), 14% on Si1 (mostly p), 10% on Si5 (mostly p), 9% on C3 (mostly p) and 7% on Si3 (mostly p), and 8% on the half of the atoms that is furthest from the defect.", "columns": "atom | place at x = 0, in Å from the defect's middle | move to x = 1, in Å | moments at x = 0 and 1, in μB", "nearest_atoms": ["Mg1 | 0.23 -0.07 -1.15 | -0.17 0.06 0.12 | 0.02 0.00", "Si1 | -0.23 0.07 1.15 | 0.26 -0.09 0.26 | 0.17 0.00", "C1 | 1.85 1.04 -0.93 | -0.06 -0.04 0.06 | 0.00 0.00", "C2 | 0.03 -2.04 -0.86 | 0.01 0.03 0.01 | 0.15 0.00", "C3 | -1.54 0.89 -0.65 | -0.16 0.10 -0.20 | 0.02 0.00", "C4 | 0.07 -0.03 -3.30 | -0.03 0.01 0.01 | 0.00 0.00", "Si2 | -1.73 -1.04 2.34 | 0.02 0.01 -0.03 | 0.02 0.00", "Si3 | 0.06 1.99 2.33 | -0.02 0.00 -0.02 | 0.09 0.00", "Si4 | 1.73 0.97 -2.78 | -0.06 -0.04 0.04 | 0.00 0.00", "Si5 | 1.71 -0.95 2.26 | 0.07 -0.06 0.05 | 0.12 0.00", "Si6 | 0.03 -1.92 -2.77 | 0.00 0.04 0.03 | 0.02 0.00", "Si7 | -1.53 0.88 -2.71 | -0.06 0.04 -0.03 | 0.00 0.00", "C5 | -1.54 2.72 1.70 | -0.01 0.00 -0.03 | 0.05 0.00"]}, "curves_in_HSE06": {"columns": "x | Q in u½Å | the cell's energy in eV above its own minimum, of Mg_Si–Si_C(+1) | of Mg_Si–Si_C(0). Brackets mark a point that the curve leaves out, as one charge's electrons are changing their state there or before it, and a dash one that wasn't obtained.", "points": ["-1.24 | -3.51 | 2.722 | 4.113", "-1.05 | -2.98 | 1.484 | 2.721", "-0.80 | -2.26 | 0.610 | 1.642", "-0.73 | -2.06 | 0.462 | 1.437", "0.00 | 0.00 | 0.000 | 0.419", "0.25 | 0.71 | 0.019 | 0.257", "0.50 | 1.41 | 0.058 | 0.129", "0.75 | 2.12 | 0.105 | 0.037", "1.00 | 2.82 | 0.170 | 0.000", "1.50 | 4.25 | (0.474) | 0.228", "1.79 | 5.05 | – | 0.640", "2.10 | 5.94 | – | 1.435", "2.41 | 6.81 | – | 2.632"]}, "host_crystal": {"primitive_cell_Å": ["3.0779 0.0000 0.0000", "-1.5390 2.6655 0.0000", "0.0000 0.0000 10.0772"], "supercell_matrix": [[0, 4, 0], [2, -1, -1], [-5, -2, 0]], "nearest_image_Å": 12.3, "means_over_directions_in_r²SCAN": {"optical_permittivity": 6.64, "static_permittivity": 10.0, "mean_longitudinal_optical_phonon_meV": 121}, "masses_of_one_band_and_valley_in_HSE06": {"electron": {"density_of_states": 0.35, "harmonic_mean": 0.34}, "hole": {"density_of_states": 1.6, "harmonic_mean": 0.68}}}, "notes_on_the_results": {"notes_with_values_in_HSE06_unless_they_name_another_method": ["This Mg_Si–Si_C(+1) lies 0.34 eV above the lowest that was found at that charge, which lies on the hexagonal site of Si and the quasi-cubic site of C. The level between the two charges' lowest states, which needs a change of site, is at 0.80 eV from the valence band's edge.", "Mg_Si–Si_C(+1) is never the lowest charge if another defect of the same atoms counts at +3 (a negative U), by at least 0.27 eV: +3 and 0 are equal at 1.07 eV from the valence band's edge, though their lowest states and its own aren't all on one kind of site.", "In DD-r²SCAN and r²SCAN an atom ended over 0.25 Å from its start, so the values are for another structure than HSE06's."]}, "run_times": ["HSE06 relaxation and search for lower electronic states in our DFT code, 4 runs (160 atoms): 21 to 34 s each on one H100.", "HSE06 in our DFT code: both charges' relaxations, the points of both curves, and the searches for lower electronic states (160 atoms): 179 s on one H100.", "HSE06 relaxation of the perfect supercell, and band edges in the primitive cell, in our DFT code (160 atoms): 12 s on one H200.", "HSE06 electron–phonon couplings with the band edges in our DFT code (160 atoms): 93 s on one H100.", "DD-r²SCAN in our DFT code: both charges' relaxations, the points of both curves, and the searches for lower electronic states (160 atoms): 251 s on one H100.", "DD-r²SCAN relaxation of the perfect supercell, and band edges in the primitive cell, in our DFT code (160 atoms): 15 s on one H100.", "HISS in our DFT code: both charges' relaxations, the points of both curves, and the searches for lower electronic states (160 atoms): 209 s on one H100.", "HISS relaxation of the perfect supercell, and band edges in the primitive cell, in our DFT code (160 atoms): 33 s on one H200.", "r²SCAN in our DFT code: both charges' relaxations, the points of both curves, and the searches for lower electronic states (160 atoms): 956 s on 32 vCPUs (AMD EPYC 9755).", "r²SCAN relaxation of the perfect supercell, and band edges in the primitive cell, in our DFT code (160 atoms): 17 s on 32 vCPUs (AMD EPYC)."]}